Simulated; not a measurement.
{"formula": "Mg5Au4Al4", "space_group": "I4/m", "property": "electric field gradients and quadrupole couplings", "method": {"name": "r²SCAN", "program": "dft", "known_error": "These runs use's own PAW data, which differ from the ground state's."}, "notes": ["The gradients are for atoms at rest. Vzz is the tensor's principal value of largest size. A coupling is the size of eQVzz/h, for the isotope's tabulated quadrupole moment Q (Stone, IAEA, INDC(NDS)-0833, 2021). A site's number counts its element's sites in the structure's order.", "Spin–orbit coupling is left out, which can move the gradients at and beside Au. In our tests it moved some heavy elements' by next to nothing, and Bi's in Bi₂Se₃ by over half."], "caution": "Some of these results are doubtful; see the notes after them.", "structure": {"cell": {"a": 10.886, "c": 4.025}, "sites": [["Mg", "2a", 0, 0, 0], ["Mg", "8h", 0.2993, 0.3673, 0], ["Au", "8h", 0.057, 0.2444, 0], ["Al", "8h", 0.105, 0.5785, 0]], "relaxed_in": "r²SCAN", "starting_structure": "a calculated one from the Alexandria database"}, "values": {"sites": {"Mg1": {"Vzz_1e21_V_per_m2": 2.92, "asymmetry": 0.0, "isotope": "25Mg", "quadrupole_coupling_size_MHz": 14.0, "highest_NQR_line_MHz": 4.21}, "Mg2": {"Vzz_1e21_V_per_m2": 0.64, "asymmetry": 0.35, "isotope": "25Mg", "quadrupole_coupling_size_MHz": 3.09, "highest_NQR_line_MHz": 0.906}, "Au": {"Vzz_1e21_V_per_m2": 3.63, "asymmetry": 0.46, "Vzz_axis": "at right angles to c", "isotope": "197Au", "quadrupole_coupling_size_MHz": 48.0, "highest_NQR_line_MHz": 24.8}, "Al": {"Vzz_1e21_V_per_m2": 1.67, "asymmetry": 0.24, "isotope": "27Al", "quadrupole_coupling_size_MHz": 5.92, "highest_NQR_line_MHz": 1.76}}}, "ground_state": {"method": "r²SCAN", "program": "dft", "energy_above_hull_meV_per_atom": 61, "magnetic_order": "none"}, "notes_on_the_results": {"notes": ["At Au, a coarser mesh of k-points changes the gradient by 25%.", "By Löwdin's projections in the DFT code, Au's d orbitals hold 9.70 electrons, and dxy + dx²−y² − (dxz + dyz)/2 − dz² is −0.04, with z along the axis of Vzz. These counts move charge from anions to cations, so they compare only between sites with like neighbours, and to about 0.03 electron. A positive imbalance makes Vzz more positive, but uneven p orbitals, which aren't counted, often outweigh it.", "The gradient at Au is less sure than the known error says. Those of linear gold(I) were 11 to 38% too small, and those of square-planar gold(III) up to 1.9 mm/s off, most of all where the measured one is near zero.", "At Mg1, Mg2 and Al, a coarser mesh of k-points may change the gradient by up to a quarter, or by 0.04 × 10²¹ V/m² where it is small."]}, "run_times": {"this_property": ["r²SCAN single point with electric field gradients (13 atoms, 1,029 k-points): 1.8 min on 4 vCPUs (Intel Xeon).", "r²SCAN single point with electric field gradients on a coarser k-mesh as a check (13 atoms, 375 k-points): 42 s on 4 vCPUs (Intel Xeon).", "r²SCAN single point (13 atoms, 375 k-points): 14 s on 16 vCPUs (AMD EPYC).", "Together these used 14 vCPU-minutes."]}}